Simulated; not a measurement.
{"formula": "FeRh2O6", "space_group": "P-31m", "property": "relaxed structure and formation energy", "method": {"name": "r²SCAN+U (U = 2.5 eV on Fe)", "program": "dft", "known_error": "On oxides and halides with a U in our tests, it missed measured formation enthalpies by 0.03 eV per atom and volumes by 1% on average. Its competing phases and elements may have used any of our builds. Put on one zero, their energies agreed within 0.13 meV per atom in nine of ten, but about one magnetic run in fifty ended in another state."}, "notes": ["A learned potential took the relaxation's first steps, and DFT finished it. No distortion of lower symmetry was looked for, except any that an order of spins or orbitals brings, so the crystal may be unstable against one.", "The hull is built from a list of measured and predicted phases of these elements, in the same method. Most of those were relaxed by a learned potential and then loosely by DFT, which in a few left the potential's cell as it was.", "The energies of the metals with a U, and of O₂, F₂ and Cl₂, each have a shift that is fitted to measured formation enthalpies.", "The states at the Fermi level are averaged over about 0.1 eV.", "The formation energy is relative to Fe's fitted energy, fcc Rh and O₂'s fitted energy.", "Our list of phases has no other structure of this formula, so none was compared.", "The calculation leaves out spin–orbit coupling, which is strong on Rh, and can change or remove the moments, and with them the order and any gap.", "r²SCAN+U can choose the wrong magnetic order, or give one to a crystal that really has none."], "caution": "Some of these results are doubtful; see the notes after them.", "values": {"formation_energy_eV_per_atom": -1.039, "energy_above_hull_meV_per_atom": 137, "band_gap_eV": 0.0, "states_at_fermi_level_per_eV_per_atom": 0.39, "unenhanced_sommerfeld_coefficient_mJ_per_K2_per_mol_of_atoms": 0.91, "density_g_per_cm3": 6.36, "volume_Å3_per_atom": 10.37, "magnetic_order": "ferrimagnetic", "kind_of_order_is_decided_in_this_method": false, "net_moment_μB_per_formula_unit": 2.0, "dimensions_of_bonding": 3, "is_polar": false, "nearest_neighbours_Å": {"Rh–O": 1.96, "Fe–O": 2.03}, "neighbours": {"Fe": "6 O at 2.03 Å [FeO₆ octahedron, angles 86 to 94°]", "Rh": "6 O at 1.96 Å [RhO₆ octahedron, angles 85 to 93°]", "O": "2 Rh at 1.96 Å and 1 Fe at 2.03 Å"}, "shortest_distances_of_other_pairs_Å": {"Rh–Rh": 2.88, "Fe–Rh": 3.6}, "lowest_mixture_of_other_formulas": [{"formula": "RhO2", "space_group": "P4_2/mnm", "share_of_atoms": 0.667, "formation_energy_eV_per_atom": -1.055, "structure_is_from": "the Materials Project"}, {"formula": "Fe2O3", "space_group": "R-3c", "share_of_atoms": 0.278, "formation_energy_eV_per_atom": -1.703, "structure_is_from": "the Materials Project"}, {"formula": "O2", "share_of_atoms": 0.056}], "energy_above_that_mixture_meV_per_atom": 137}, "structure": {"cell": {"a": 4.991, "c": 4.325}, "sites": [["Fe", "1a", 0, 0, 0], ["Rh", "2d", "1/3", "2/3", 0.5], ["O", "6k", 0.3435, 0, 0.2512]], "relaxed_in": "r²SCAN+U (U = 2.5 eV on Fe)", "before_relaxation": {"source": "a calculated one from the Alexandria database", "space_group": "P-31m", "cell": {"a": 5.038, "c": 4.416}, "sites": [["Fe", "1a", 0, 0, 0], ["Rh", "2d", "1/3", "2/3", 0.5], ["O", "6k", 0.3429, 0, 0.2493]]}}, "notes_on_the_results": {"notes": ["Through its 6 O, Fe shares corners with 12 Rh. Through its 6 O, Rh shares edges with 3 Rh, and corners with 6 Fe.", "The magnetic order is undecided, since the lowest states are too close to rank with confidence.", "The Rh ions lie on a symmetry axis and, by a rough count from the net moment, may have their d level partly filled. Uniform strains that split it led to no clearly lower state, but no run started from a Jahn–Teller distortion that alternates from ion to ion. So r²SCAN+U could have missed a gap that needs such a distortion, or an order of the orbitals or charges.", "Occupations of the d shells' natural orbitals, out of 1 for each spin, with U = 2.5 eV on Fe: Fe, majority 0.99 × 3, 0.98 × 2 and minority 0.25 × 2, 0.12, 0.09 × 2.", "The electrons with a U may settle in several states, and this is the lowest that a search found in this cell.", "The crystal comes out as a metal with its U, which suits insulators: a U favours moments, and an order of charges or orbitals that would open a gap can be missed."]}, "run_times": {"relaxation_and_ground_state": ["The learned potential PET-OMat, first guess at the structure, which DFT may not use (9 atoms): 9 s on 4 vCPUs (Intel Xeon).", "r²SCAN+U single point, 17 runs (9 atoms): from 5 s (80 k-points, spin-polarised, light settings) to 18 s (252 k-points, spin-polarised, light settings) on 4 vCPUs (AMD EPYC), summing to 3.2 min.", "r²SCAN+U single point, 11 runs (spin-polarised): from 10 s (18 atoms, 196 k-points, light settings) to 21 s (18 atoms, 192 k-points, light settings) on 16 vCPUs (AMD EPYC), summing to 2.5 min.", "r²SCAN+U search for the lowest filling of the orbitals, 2 runs (9 atoms, 36 k-points, spin-polarised, light settings): 6 to 16 s each on 4 vCPUs (AMD EPYC).", "r²SCAN+U relaxation, 3 runs (spin-polarised, 6 steps): from 12 s (9 atoms, 576 k-points) to 26 s (18 atoms, 320 k-points) on 16 vCPUs (AMD EPYC), summing to 59 s.", "r²SCAN+U single point, 3 runs (9 atoms, spin-polarised, light settings): from 61 s (324 k-points) to 3.2 min (252 k-points) on 4 vCPUs (AMD EPYC), summing to 5.5 min.", "r²SCAN+U single point with band energies, 2 runs (9 atoms, 1,200 k-points, spin-polarised): 11 s (bands at 284 k-points) and 11 s (bands at 24 k-points) on 16 vCPUs (AMD EPYC).", "Together these used 98 vCPU-minutes."]}}